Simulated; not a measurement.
{"formula": "HgSb4S8", "space_group": "C2/c", "property": "relaxed structure and ground state", "method": {"name": "r²SCAN+rVV10", "program": "dft", "spin_orbit_shift_from": {"band gap": "r²SCAN+rVV10+SOC", "formation energy": "r²SCAN+rVV10+SOC"}, "in_general": "The crystal is relaxed with density functional theory in a plane-wave PAW code, using r²SCAN+rVV10, with spin. That is r²SCAN, a meta-GGA functional, with the nonlocal rVV10 term for dispersion forces. DFT starts from a learned potential's guess (PET-MAD or PET-OMat) where that lies near the starting structure, and from the starting structure too where the guess goes far. A few collinear magnetic orders are tried wherever a moment survives, and the relaxation keeps the starting symmetry unless such an order lowers it. All this is at 0 K, for perfectly ordered crystals, without zero-point energy, spin–orbit coupling or a Hubbard U."}, "structure": {"cell": {"a": 21.714, "b": 3.926, "c": 30.305, "beta": 104.1}, "sites": [["Hg", "4a", 0, 0, 0], ["Hg", "4e", 0, 0.5022, 0.25], ["Sb", "8f", 0.0745, 0.0202, 0.8693], ["Sb", "8f", 0.0746, 0.4828, 0.1193], ["Sb", "8f", 0.2142, 0.4727, 0.0423], ["Sb", "8f", 0.2142, 0.0449, 0.7921], ["S", "8f", 0.0387, 0.0023, 0.672], ["S", "8f", 0.0387, 0.4982, 0.4221], ["S", "8f", 0.0924, -0.0022, 0.5596], ["S", "8f", 0.0923, 0.4999, 0.3096], ["S", "8f", 0.1822, 0.4846, 0.2286], ["S", "8f", 0.1823, 0.0059, 0.9787], ["S", "8f", 0.2225, 0.0103, 0.6486], ["S", "8f", 0.2224, 0.4933, 0.8986]], "relaxed_in": "r²SCAN+rVV10", "starting_structure": "a measured one from the Crystallography Open Database", "before_relaxation": {"space_group": "C2/c", "cell": {"a": 21.426, "b": 3.995, "c": 30.154, "beta": 104.26}, "sites": [["Hg", "4a", 0, 0, 0], ["Hg", "4e", 0, 0.4966, 0.25], ["Sb", "8f", 0.0747, 0.062, 0.8695], ["Sb", "8f", 0.0751, 0.4411, 0.1194], ["Sb", "8f", 0.2133, 0.435, 0.0423], ["Sb", "8f", 0.2137, 0.1015, 0.7917], ["S", "8f", 0.0394, 0.0128, 0.6727], ["S", "8f", 0.0387, 0.4879, 0.4226], ["S", "8f", 0.0936, 0.0013, 0.5595], ["S", "8f", 0.0937, 0.4915, 0.3101], ["S", "8f", 0.1814, 0.4673, 0.2278], ["S", "8f", 0.1817, 0.0138, 0.978], ["S", "8f", 0.2224, 0.0226, 0.6487], ["S", "8f", 0.2219, 0.4866, 0.8986]]}}, "values": {"volume_Å3_per_atom": 24.09, "density_g_per_cm3": 5.0, "formation_energy_eV_per_atom": -0.293, "cohesive_energy_eV_per_atom": 3.1, "band_gap_eV": 1.3, "least_direct_gap_eV": 1.41, "formation_energy_with_spin_orbit_eV_per_atom": -0.287, "band_gap_with_spin_orbit_eV": 1.27, "magnetic_order": "none"}, "measured": ["Measured at an unlisted temperature: a = 21.426 Å, b = 3.995 Å, c = 30.154 Å and β = 104.26° (Borisov et al., Crystallography Reports 55, 224, 2010; COD 9017849). The relaxed volume is 0.2% larger. In the measured cell, the relaxed fractional coordinates put every atom within 0.23 Å of its measured place."], "notes_on_the_results": {"notes": ["Relaxed HgSb₄S₈: space group C2/c, 52 atoms in the primitive cell, 24.09 Å³ per atom, 5.00 g/cm³", "Neighbours: Hg1 and Hg2 have 2 S at 2.35 Å (180° apart) [4 more S at 3.32 to 3.34 Å]. Sb1, Sb2, Sb3 and Sb4 have 5 S at 2.47 to 2.88 Å [more S from 3.34 Å]. S1, S2 and S6 have 3 Sb at 2.47 to 2.82 Å. S3 and S4 have 1 Hg at 2.35 Å and 2 Sb at 2.71 to 2.82 Å. S5 has 3 Sb (1 at 2.48, 1 at 2.64 and 1 at 2.80 Å). S7 and S8 have 1 S at 2.08 Å and 2 Sb at 2.69 to 2.88 Å. The shortest Sb–Sb distance is 3.74 Å and Hg–Hg 3.93 Å.", "The strongest bonds, judged by their lengths, form layers, and the shortest contact between those is Sb–S at 3.34 Å.", "DFT ends in this structure both from the starting structure and from a learned potential's guess.", "Formation energy: −0.293 eV per atom, from solid Hg (space group R-3m), rhombohedral Sb (space group R-3m) and orthorhombic S₈ (space group Fddd).", "Magnetism: no moments survive from a start with parallel spins.", "Band gap (r²SCAN+rVV10): 1.30 eV, indirect, from a point near k = (0.13, 0.22, 0.03) to a point near k = (0.42, 0, −0.36). The least direct gap is 1.41 eV, at a point near k = (0.15, 0, −0.15). Here k is in the reciprocal axes of the conventional cell.", "Band gap in r²SCAN+rVV10, with spin–orbit coupling: 1.27 eV, against 1.30 eV without it. With it the least direct gap is 1.37 eV.", "In r²SCAN+rVV10 the coupling raises the formation energy by 0.006 eV per atom, to −0.287."]}, "run_times": {"this_calculation": ["The learned potential PET-MAD, first guess at the structure, which DFT may not use (52 atoms): 16 s on 4 vCPUs (Intel Xeon).", "r²SCAN+rVV10 single point, 3 runs (52 atoms, 12 k-points): from 10 s to 29 s (spin-polarised) on 16 vCPUs, summing to 62 s.", "r²SCAN+rVV10 relaxation, 3 runs (52 atoms): from 35 s (40 k-points, 2 steps) to 72 s (12 k-points, 13 steps) on 16 vCPUs, summing to 2.6 min.", "r²SCAN+rVV10 single point with band energies, 5 runs (52 atoms, 12 k-points): from 15 s (bands at 10 k-points) to 77 s (bands at 59 k-points) on 16 vCPUs, summing to 3.7 min.", "r²SCAN+rVV10+SOC single point with band energies (52 atoms, 12 k-points, bands at 13 k-points): 70 s on 16 vCPUs (AMD EPYC).", "Together these used 2.3 vCPU-hours."]}}